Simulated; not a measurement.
{"formula": "C18H20MnN4O8", "space_group": "P-1", "property": "effective masses", "method": {"name": "r²SCAN+rVV10 without spin–orbit coupling or phonons, as the bare bands' conductivity masses, averaged over each edge's carriers at 300 K", "program": "The DFT code and BoltzTraP2 26.3.1", "known_error": "We have no test on magnets or on bands as narrow as its electrons' and holes', whose masses depend strongly on the functional, and whose real carriers often hop as small polarons."}, "notes": ["A carrier's mass is the harmonic mean over directions.", "The distance to the next band is the least at one k-point, among the states within 0.1 eV of the edge.", "A density-of-states mass is that of one band with both spins which would hold as many carriers.", "The moments are held in their order, which a real crystal may have lost at 300 K. Another order, even of nearly the same energy, can halve or double a heavy mass.", "Values are capped at 50 mₑ. A heavier mass is only rough, and the interpolation's noise can make it far too light.", "Coordinates of k are in the reciprocal axes of the conventional cell.", "The remaining notes are on the crystal's structure and ground state.", "Without a U, the gap in r²SCAN+rVV10 of a compound with moments on an open d shell can be several times too narrow.", "r²SCAN+rVV10 can choose the wrong magnetic order, or give one to a crystal that really has none."], "caution": "Some of these results are doubtful; see the notes after them.", "values": {"electron_mass_mₑ": 4.1, "electron_masses_by_direction_mₑ": {"at 3° from b": 1.8, "at 18° from [10−1]": 7.2, "at 29° from a": 28}, "electron_density_of_states_mass_mₑ": 4.9, "effective_density_of_conduction_states_at_300_K_per_cm3": 2.8e+20, "conduction_bottom_at": "zone-boundary point k = (0.5, 0.5, 0)", "distance_to_the_next_conduction_band_of_its_spin_eV": 0.26, "distance_to_the_conduction_bottom_of_the_other_spin_eV": 0.01, "hole_mass_mₑ": "over 50", "hole_masses_by_direction_mₑ": {"at 11° from the normal to the ab plane": 24, "at 11° from [1−10]": "over 50", "at 22° from a": "over 50"}, "hole_density_of_states_mass_mₑ": 11, "effective_density_of_valence_states_at_300_K_per_cm3": 8.6e+20, "valence_top_at": "zone-boundary point k = (0, 0.5, 0)", "distance_to_the_next_valence_band_of_its_spin_eV": 0.17, "distance_to_the_valence_top_of_the_other_spin_eV": 2.23}, "structure": {"cell": {"a": 5.222, "b": 9.667, "c": 10.227, "alpha": 68.86, "beta": 75.5, "gamma": 80.28}, "sites": [["N", "2i", 0.2558, 0.7899, 0.0501], ["N", "2i", 0.2693, 0.688, 0.6907], ["H", "2i", 0.0507, 0.2663, 0.1595], ["H", "2i", 0.0948, 0.4008, 0.2322], ["H", "2i", 0.1928, 0.4109, 0.913], ["H", "2i", 0.1662, 0.5816, 0.5708], ["H", "2i", 0.2492, 0.0282, 0.1772], ["H", "2i", 0.2422, 0.0899, 0.4009], ["H", "2i", 0.2808, 0.5464, 0.9695], ["H", "2i", 0.439, 0.1237, 0.0326], ["H", "2i", 0.3859, 0.797, 0.8039], ["H", "2i", 0.5141, 0.6932, 0.3554], ["Mn", "1a", 0, 0, 0], ["C", "2i", 0.0423, 0.637, 0.8096], ["C", "2i", 0.1208, 0.5134, 0.9382], ["C", "2i", 0.1489, 0.1052, 0.67], ["C", "2i", 0.232, 0.6924, 0.1635], ["C", "2i", 0.3046, 0.6535, 0.5706], ["C", "2i", 0.3381, 0.19, 0.5385], ["C", "2i", 0.3682, 0.1631, 0.41], ["C", "2i", 0.4308, 0.7761, 0.7028], ["C", "2i", 0.499, 0.7146, 0.4538], ["O", "2i", 0.0541, 0.9326, 0.3469], ["O", "2i", 0.2242, 0.0757, 0.7864], ["O", "2i", 0.2073, 0.5936, 0.2771], ["O", "2i", 0.2569, 0.0953, 0.078]], "relaxed_in": "r²SCAN+rVV10", "starting_structure": "a measured one from the Crystallography Open Database"}, "ground_state": {"method": "r²SCAN+rVV10", "program": "dft", "energy_above_hull_meV_per_atom": 185, "magnetic_order": "ferromagnetic", "kind_of_order_is_decided_in_this_method": false}, "notes_on_the_results": {"notes": ["Holes, whose edge lies at the zone-boundary point k = (0, 0.5, 0): 24.1 mₑ at 11° from the normal to the ab plane, 91 at 11° from [1−10] and 210 at 22° from a, with a harmonic mean of 52. Their density-of-states mass, that of one band with both spins which would hold as many carriers as all their valleys do, is 10.6 mₑ. At the edge's own wavevector, the next band of its spin lies 0.24 eV lower. Among the states within 0.1 eV of the edge, that vertical distance falls to about 0.17 eV. The other spin's edge lies about 2.23 eV lower.", "The gap of these bands, 0.70 eV, is well under HSE06's, 2.07, so their edges may be other states than the real ones, or have other shapes.", "The remaining notes are on the crystal's structure and ground state.", "Its volume ends 7% smaller than in the measured structure from which it began. The calculation leaves out thermal and zero-point expansion.", "The magnetic order is undecided, since the lowest states are too close to rank with confidence."]}, "run_times": {"this_property": ["r²SCAN+rVV10 single point with band energies, 5 runs (51 atoms, 96 k-points, spin-polarised): from 49 s (bands at 68 k-points) to 2.0 min (bands at 320 k-points) on 16 vCPUs (AMD EPYC), summing to 8.2 min.", "BoltzTraP2, band interpolation and Boltzmann transport (51 atoms, 6 bands, 500 irreducible k-points): 8 s on 4 vCPUs (AMD EPYC).", "Together these used 2.2 vCPU-hours."]}}